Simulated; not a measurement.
{"formula": "Li2IrIn", "space_group": "F-43m", "property": "relaxed structure and formation energy", "method": {"name": "r²SCAN", "program": "our DFT code", "known_error": "On alloys and other crystals with few anions or none in our tests, it missed measured formation enthalpies by 0.05 eV per atom and volumes by 1.5% on average. Its competing phases and elements may have used one too. Put on one zero, their energies agreed within 0.13 meV per atom in nine of ten, but about one magnetic run in fifty ended in another state."}, "notes": ["A learned potential took the relaxation's first steps, and DFT finished it. No distortion of lower symmetry was looked for, except any that an order of spins or orbitals brings, so the crystal may be unstable against one.", "The values with spin–orbit coupling rest on a further run, with no atom moved. All the others leave it out. In our tests on six compounds, our DFT code and VASP differed by 0.01 eV per atom on average in the coupling's effect on the formation energy.", "The hull is built from a list of measured and predicted phases of these elements, in the same method. Most of those were relaxed by a learned potential and then loosely by DFT, which in a few left the potential's cell as it was.", "In our tests the cohesive energies of 22 transition metals missed by 0.4 eV per atom on average, and a compound carries its elements' errors in proportion.", "The states at the Fermi level are averaged over about 0.1 eV.", "A label such as Li1 counts that element's sites, in the structure's order.", "The formation energy is relative to bcc Li, fcc Ir and tetragonal In."], "values": {"formation_energy_eV_per_atom": -0.323, "energy_above_hull_meV_per_atom": 35, "cohesive_energy_eV_per_atom": 3.49, "band_gap_eV": 0.0, "states_at_fermi_level_per_eV_per_atom": 0.29, "unenhanced_sommerfeld_coefficient_mJ_per_K2_per_mol_of_atoms": 0.69, "density_g_per_cm3": 8.68, "volume_Å3_per_atom": 15.35, "magnetic_order": "none", "formation_energy_with_spin_orbit_eV_per_atom": -0.309, "band_gap_with_spin_orbit_eV": 0.0, "states_at_fermi_level_with_spin_orbit_per_eV_per_atom": 0.32, "dimensions_of_bonding": 3, "is_polar": false, "nearest_neighbours_Å": {"Li–In": 2.71, "Li–Ir": 2.71, "Li–Li": 2.71}, "neighbours": {"Li1": "4 Li at 2.71 Å, 4 In at 2.71 Å and 6 Ir at 3.13 Å", "Li2": "4 Li at 2.71 Å, 4 Ir at 2.71 Å and 6 In at 3.13 Å", "Ir": "10 Li (4 at 2.71 and 6 at 3.13 Å) and 4 In at 2.71 Å", "In": "10 Li (4 at 2.71 and 6 at 3.13 Å) and 4 Ir at 2.71 Å"}, "lowest_mixture_of_other_formulas": [{"formula": "Li3Ir2In3", "space_group": "R3m", "share_of_atoms": 0.444, "formation_energy_eV_per_atom": -0.384, "structure_is_from": "Alexandria"}, {"formula": "Li3Ir2", "space_group": "P4_132", "share_of_atoms": 0.347, "formation_energy_eV_per_atom": -0.314, "structure_is_from": "our own calculations"}, {"formula": "Li3In2", "space_group": "R-3m", "share_of_atoms": 0.208, "formation_energy_eV_per_atom": -0.374, "structure_is_from": "the Materials Project"}], "energy_above_that_mixture_meV_per_atom": 35}, "measured": ["Measured on Li2InIr (Fm-3m): volume 17.01 Å³/atom (diffraction)."], "structure": {"cell": {"a": 6.262}, "sites": [["Li", "4a", 0, 0, 0], ["Li", "4c", 0.25, 0.25, 0.25], ["Ir", "4b", 0.5, 0.5, 0.5], ["In", "4d", 0.75, 0.75, 0.75]], "relaxed_in": "r²SCAN", "before_relaxation": {"source": "a calculated one from the Materials Project", "space_group": "F-43m", "cell": {"a": 6.267}, "sites": [["Li", "4a", 0, 0, 0], ["Li", "4c", 0.25, 0.25, 0.25], ["Ir", "4b", 0.5, 0.5, 0.5], ["In", "4d", 0.75, 0.75, 0.75]]}}, "notes_on_the_results": {"notes": ["Learned potentials relaxed some other structures of this formula and put them higher, and DFT didn't calculate them. The nearest is in space group Fm-3m, and is estimated to lie about 100 meV per atom higher.", "The relaxed crystal is itself among the listed phases, one from the Materials Project, and the Materials Project or the COD lists a sample in its space group.", "No moments survive from a start with parallel spins."]}, "run_times": {"relaxation_and_ground_state": ["Our DFT code, r²SCAN single point, 3 runs (4 atoms): from 6 s (5×5×5 k-mesh, spin-polarised) to 7 s (8×8×8 k-mesh, spin-polarised, light settings) on 4 vCPUs (AMD EPYC), summing to 19 s.", "Our DFT code, r²SCAN relaxation, 2 runs (4 atoms): 8 s (9×9×9 k-mesh, 4 steps) and 17 s (15×15×15 k-mesh, 5 steps) on 4 vCPUs (AMD EPYC).", "Our DFT code, r²SCAN single point with band energies (4 atoms, 9×9×9 k-mesh, bands at 132 k-points): 9 s on 4 vCPUs (AMD EPYC).", "Our DFT code, r²SCAN single point with density of states (4 atoms, 13×13×13 k-mesh): 9 s on 4 vCPUs (AMD EPYC).", "Our DFT code, r²SCAN+SOC single point with density of states (4 atoms, 13×13×13 k-mesh): 9 s on 16 vCPUs (AMD EPYC).", "Together these used 6.5 vCPU-minutes."]}}